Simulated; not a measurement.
{"formula": "SrAu2Al2", "space_group": "P4/nmm", "property": "phonon spectrum", "method": {"name": "harmonic phonons by finite displacements in r²SCAN", "program": "The DFT code for the forces and phonopy 4.13 for the interpolation, with our own scripts for the force constants and sums", "known_error": "In our tests on crystals that r²SCAN makes metals without moments, the entropy at 298 K was typically 2% from the measured one and at worst 13% too low (13 crystals), the highest optical frequency at Γ, without any longitudinal shift, typically 4% and at worst 14% (14), and the zone's boundary wasn't tested."}, "notes": ["The force constants are from frozen waves at 8 distinct wavevectors, on a superlattice that is at least 12 Å across.", "The electrons are smeared by 0.15 eV, which weakens any anomaly that comes from the Fermi surface.", "The sums over the modes are given whether or not the crystal survives to each temperature, and leave out anharmonicity, thermal expansion and the electrons' part.", "The k-points can move a metal's low modes far: in our tests a denser mesh raised one by half in one metal, and made a large imaginary one real in another.", "An instability that the Fermi surface causes between the calculated wavevectors could be missed, as could a weak one to a uniform strain.", "The Debye temperature is that of a Debye spectrum with the same mean frequency, and can lie far from the usual one, which rests on the sound waves.", "The dispersion's lines are in the reciprocal axes of the conventional cell, and run from Γ up to the wave that doubles the primitive cell. A point with * is interpolated, which is least sure for the lowest branches, and can make a real mode imaginary.", "The values leave out spin–orbit coupling.", "The remaining notes are on the crystal's structure and ground state.", "A real form can lie above another if it is made at high pressure or temperature. DFT can also misrank two forms, as r²SCAN puts rutile above anatase, and hcp Co above bcc."], "caution": "The crystal's structure or ground state is in some doubt; see the notes after the results.", "values": {"has_imaginary_modes": false, "highest_frequency_cm-1": 282, "optical_frequencies_at_gamma_cm-1": [47, 47, 53, 53, 66, 71, 71, 88, 93, 103, 103, 111, 111, 112, 117, 215, 223, 223, 226, 249, 249, 254, 254, 266, 266, 266, 281], "frequencies_at_zone_boundary_cm-1": {"Z": [27, 27, 33, 33, 50, 56, 56, 60, 66, 70, 70, 103, 106, 106, 108, 108, 110, 120, 222, 224, 224, 226, 247, 247, 256, 256, 265, 265, 267, 282], "M": [40, 40, 66, 66, 71, 71, 79, 79, 86, 86, 93, 93, 106, 106, 111, 111, 114, 114, 221, 221, 239, 239, 250, 250, 252, 252, 255, 255, 265, 265], "X": [41, 41, 47, 47, 59, 59, 69, 69, 72, 72, 97, 97, 106, 106, 109, 109, 115, 115, 230, 230, 239, 239, 243, 243, 244, 244, 256, 256, 271, 271], "R": [43, 43, 49, 49, 58, 58, 70, 70, 74, 74, 95, 95, 105, 105, 110, 110, 115, 115, 231, 231, 239, 239, 242, 242, 245, 245, 256, 256, 271, 271], "A": [48, 48, 64, 64, 71, 71, 78, 78, 80, 80, 94, 94, 103, 103, 114, 114, 116, 116, 222, 222, 238, 238, 248, 248, 250, 250, 254, 254, 265, 265]}, "dispersion_cm-1": {"(ζ, 0, 0)": {"ζ = 0": [0, 0, 0, 47, 47, 53, 53, 66, 71, 71, 88, 93, 103, 103, 111, 111, 112, 117, 215, 223, 223, 226, 249, 249, 254, 254, 266, 266, 266, 281], "ζ = 1/4*": [28, 33, 44, 48, 54, 58, 61, 67, 68, 72, 87, 95, 105, 106, 109, 111, 112, 115, 220, 228, 231, 232, 246, 248, 249, 255, 257, 262, 266, 278], "ζ = 1/2": [41, 41, 47, 47, 59, 59, 69, 69, 72, 72, 97, 97, 106, 106, 109, 109, 115, 115, 230, 230, 239, 239, 243, 243, 244, 244, 256, 256, 271, 271]}, "(ζ, ζ, 0)": {"ζ = 0": [0, 0, 0, 47, 47, 53, 53, 66, 71, 71, 88, 93, 103, 103, 111, 111, 112, 117, 215, 223, 223, 226, 249, 249, 254, 254, 266, 266, 266, 281], "ζ = 1/4": [35, 41, 49, 52, 63, 66, 69, 69, 72, 80, 80, 96, 105, 108, 108, 112, 114, 116, 218, 234, 235, 238, 240, 247, 251, 255, 258, 258, 266, 274], "ζ = 1/2": [40, 40, 66, 66, 71, 71, 79, 79, 86, 86, 93, 93, 106, 106, 111, 111, 114, 114, 221, 221, 239, 239, 250, 250, 252, 252, 255, 255, 265, 265]}, "(0, 0, ζ)": {"ζ = 0": [0, 0, 0, 47, 47, 53, 53, 66, 71, 71, 88, 93, 103, 103, 111, 111, 112, 117, 215, 223, 223, 226, 249, 249, 254, 254, 266, 266, 266, 281], "ζ = 1/4*": [15, 15, 29, 42, 42, 55, 55, 66, 71, 71, 76, 99, 104, 104, 110, 110, 111, 119, 219, 223, 223, 226, 248, 248, 255, 255, 266, 266, 266, 281], "ζ = 1/2": [27, 27, 33, 33, 50, 56, 56, 60, 66, 70, 70, 103, 106, 106, 108, 108, 110, 120, 222, 224, 224, 226, 247, 247, 256, 256, 265, 265, 267, 282]}}, "density_of_states": {"bin_width_cm-1": 20, "percent_of_modes": [0, 4, 11, 18, 7, 20, 0, 0, 0, 0, 1, 12, 19, 8, 0]}, "mean_frequency_cm-1": 147, "mean_frequency_by_element_cm-1": {"Sr": 111, "Au": 75, "Al": 236}, "debye_temperature_of_the_mean_frequency_K": 281, "widest_gap_cm-1": 95, "branch_groups": [{"branches": 18, "range_cm-1": [0, 120], "kinetic_energy_percent": {"Au": 64, "Sr": 32}}, {"branches": 12, "range_cm-1": [215, 282], "kinetic_energy_percent": {"Al": 94}}], "zero_point_energy_meV_per_atom": 27.3, "vibrational_free_energy_meV_per_atom": {"50 K": 26, "100 K": 20, "200 K": -4, "298 K": -40, "600 K": -192, "1000 K": -453}, "vibrational_entropy_J_per_K_mol_atoms": {"50 K": 6.7, "100 K": 16.2, "200 K": 30.0, "298 K": 39.2, "600 K": 56.2, "1000 K": 68.8}, "isochoric_heat_capacity_J_per_K_mol_atoms": {"50 K": 10.2, "100 K": 17.1, "200 K": 22.2, "298 K": 23.6, "600 K": 24.6, "1000 K": 24.8}, "isochoric_specific_heat_at_298_K_J_per_g_K": 0.221, "mean_on_site_force_constant_N_per_m": {"Sr": 69, "Au": 85, "Al": 92}, "rms_displacement_along_one_axis_at_298_K_Å": {"Sr": 0.098, "Au": 0.107, "Al": 0.106}, "rms_displacement_along_one_axis_at_0_K_Å": {"Sr": 0.043, "Au": 0.037, "Al": 0.055}, "rms_displacement_by_axis_at_298_K_Å": {"Sr": {"c": 0.099, "perpendicular to c": 0.097}, "Au": {"c": 0.107, "perpendicular to c": 0.107}, "Al": {"c": 0.107, "perpendicular to c": 0.106}}}, "structure": {"origin_choice": 2, "cell": {"a": 4.486, "c": 10.556}, "sites": [["Sr", "2c", 0.25, 0.25, 0.2491], ["Au", "2a", 0.75, 0.25, 0], ["Au", "2c", 0.25, 0.25, 0.6295], ["Al", "2b", 0.75, 0.25, 0.5], ["Al", "2c", 0.25, 0.25, 0.8753]], "relaxed_in": "r²SCAN", "starting_structure": "a calculated one from the Materials Project"}, "ground_state": {"method": "r²SCAN", "program": "dft", "energy_above_hull_meV_per_atom": 8, "magnetic_order": "none"}, "notes_on_the_results": {"notes": ["The zone's boundary is listed only where a wave doubles the cell. The softest mode there has 77% of its kinetic energy on Au, 12% on Sr and 11% on Al, and moves the atoms mostly perpendicular to c.", "The remaining notes are on the crystal's structure and ground state.", "The crystal lies 8 meV per atom above another structure of this formula, one from OQMD in space group I4/mmm."]}, "run_times": {"this_property": ["r²SCAN single point (10 atoms, 512 k-points): 21 s on 4 vCPUs (AMD EPYC).", "r²SCAN single point, 41 runs: from 20 s (10 atoms, 512 k-points) to 3.4 min (40 atoms, 128 k-points) on 16 vCPUs, summing to 56 min.", "phonopy, phonon spectrum and thermal properties from given force constants (10 atoms): 1 s on 4 vCPUs (Intel Xeon).", "phonopy, phonon density of states from given force constants (10 atoms): 1 s on 4 vCPUs (Intel Xeon).", "phonopy, phonon dispersion from given force constants (10 atoms): 1 s on 4 vCPUs (Intel Xeon).", "Together these used 15 vCPU-hours."]}}